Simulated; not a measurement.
{"formula": "Zn2TiO4", "space_group": "P4_322", "property": "point defect", "of": {"defect": "Zn on Ti's site"}, "method": {"name": "HSE06 supercell at one k-point, with the atoms held where r²SCAN left them after a search in PBEsol, and corrected for its size", "program": "VASP 6.6.1, with our DFT code for the band gap and the permittivities, and pydefect 0.10.1 for the correction", "known_error": "This sort of defect wasn't checked systematically, but donors' levels deeper than 0.1 eV were 0.3 eV from measured ones on average, and anion vacancies' 0.5 eV."}, "notes": ["Charges from +2 to −2 were calculated, in a supercell of 112 atoms whose images lie 11.9 Å apart. There, at one mean-value k-point, away from Γ, VASP relaxed 19 defect structures with PBEsol, and then, with r²SCAN, the best at each charge that the defect held. A relaxation stops, often at its first step in the second functional, once it is predicted to gain under 4 meV more in the first or 8 meV in the second, and that gain is counted. One that runs out of steps may have up to 50 meV left. The size correction (after Kumagai and Oba) uses a static permittivity of 20 to 27 by axis.", "VASP then ran HSE06 on six of the defect's structures and on the perfect cell, with the atoms held. Those are the states that were stable in r²SCAN or might become so, and the hybrid hasn't tested any other charge. The valence-band top is the perfect cell's highest level, moved by r²SCAN's step from its k-point to the true top, and the gap of 4.2 eV is HSE06's by our DFT code.", "Each charge's spin was chosen at a k-point that splits degenerate levels, and in PBEsol unless another came close there, so a higher one may be the true one. Only the nearest neighbours are listed, so longer bonds may be left out.", "In such a compound of Ti, HSE06's gap may be too wide as well as too narrow, and the levels' depths err with it.", "The remaining notes are on the crystal's structure and ground state.", "The gap in r²SCAN is typically 20 to 30% too narrow, by our tests."], "caution": "Some of these results are doubtful; see the notes after them.", "values": {"host_band_gap_eV": 4.16, "stable_charges": [1, -1, -2], "further_charges_may_be_stable": true, "transition_levels": [{"charges": "+1/-1", "above_valence_band_eV": 0.77, "below_conduction_band_eV": 3.39}, {"charges": "-1/-2", "above_valence_band_eV": 1.03, "below_conduction_band_eV": 3.13}]}, "structure": {"cell": {"a": 5.999, "c": 8.38}, "sites": [["Zn", "4a", 0, 0.2432, 0], ["Zn", "4c", 0.2534, 0.2534, 0.625], ["Ti", "4b", 0.5, 0.2376, 0], ["O", "8d", 0.0244, 0.2646, 0.2503], ["O", "8d", 0.265, 0.4844, 0.0168]], "relaxed_in": "r²SCAN", "starting_structure": "a measured one from the Crystallography Open Database"}, "ground_state": {"method": "r²SCAN", "program": "our DFT code", "energy_above_hull_meV_per_atom": 13, "magnetic_order": "none"}, "notes_on_the_results": {"notes": ["A charge of +2 isn't counted, since its last carriers may belong to the host, and stay near the defect only in so small a cell. But it may be a real state of the defect.", "As the Fermi level rises through the gap, the defect's charge seems to go from +2 to +1, then −1, then −2. (+2/+1) isn't settled, and came out 0.14 eV above the valence-band top and 4.02 eV below the conduction-band bottom. (+1/−1) lies 0.77 eV above the valence-band top and 3.39 eV below the conduction-band bottom. It takes more than one electron at once, but there the charge 0 lies 0.09 eV higher, so near that a negative U isn't shown. (−1/−2) lies 1.03 eV above the valence-band top and 3.13 eV below the conduction-band bottom.", "Counting from the valence-band top, the study from r²SCAN's energies, in the same gap, has (+1/0) at 0.29 eV; (0/−1) at 1.12 eV; (−1/−2) at 1.46 eV.", "At a charge of −2, it has 6 O at 2.02 to 2.17 Å, where Ti had 6 O at 1.91 to 2.05 Å. At a charge of −1, with one unpaired electron and 52% of the atoms' spin on two O, it has 6 O at 1.99 to 2.12 Å, where Ti had 6 O at 1.91 to 2.05 Å. At a charge of +1, with one unpaired electron and 50% of the atoms' spin on three O, it has 6 O at 1.95 to 2.16 Å, where Ti had 6 O at 1.91 to 2.05 Å, and lies 0.4 Å off the site, and 2 O atoms have moved 0.7 Å off their sites, and two O have formed a bond of 1.50 Å. At a charge of +2, with two unpaired electrons and 66% of the atoms' spin on six O and one Zn, it has 6 O at 1.94 to 2.15 Å, where Ti had 6 O at 1.91 to 2.05 Å, and lies 0.4 Å off the site, and 2 O atoms have moved 0.8 Å off their sites, and two O have formed a bond of 1.47 Å.", "At a charge of +2, HSE06 leaves a force of 1.8 eV/Å, net of any in the perfect cell, on an atom, so that state might gain up to some tenths of an eV by relaxing.", "That near the valence-band top, and at so high a charge, (+2/+1) may not lie in the gap at all, given the error of the correction for the cell's size."]}, "run_times": {"this_property": ["Our DFT code, r²SCAN single point (28 atoms, 36 k-points): 11 s on 4 vCPUs (AMD EPYC 9R45).", "Our DFT code, HSE06 single point with band energies (28 atoms, 32 k-points, bands at 3 k-points): 2.1 min on 16 vCPUs (AMD EPYC).", "Our DFT code, r²SCAN single point with band energies (28 atoms, 64 k-points, bands at 4 k-points): 30 s on 4 vCPUs (AMD EPYC).", "Our DFT code, r²SCAN DFPT Γ-point phonons, permittivity and Born charges with their ground state (28 atoms, 64 k-points, further k-points of its own for the field's response): 11 min on 4 vCPUs (Intel Xeon Platinum 8259CL).", "pydefect, finite-size charge corrections, 32 runs: 2 to 4 s each on 4 vCPUs, summing to 76 s.", "Its runs, timed or not, include those on the perfect crystal, and the semilocal search for the defect's structures."]}}